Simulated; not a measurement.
{"formula": "C9H10AgNO3", "space_group": "P2_1", "property": "surface energy and band edges", "of": {"face": "(0 1 2)", "terminations": ["H, with H at 0.43 Å, H (out of 3 H) at 0.63 Å, CH (out of C3H3) at 0.90 Å, H at 1.09 Å, C at 1.18 Å, O at 1.29 Å, C at 1.70 Å, CN (out of C3N) at 1.89 Å, CONH2 (out of CO2NH4) at 2.13 Å and Ag2C3H at 2.36 Å beneath it as cut", "OH2 (out of CO2NH4), with 2 C (out of C3N) at 0.36 Å, C2H2 at 0.77 Å, C2H2 (out of C3H3) at 1.22 Å, 2 H (out of 3 H) at 1.53 Å, C at 1.65 Å, H at 2.00 Å and CH2 at 2.45 Å beneath it as cut"]}, "method": {"name": "r²SCAN+rVV10 on a slab", "program": "dft"}, "notes": ["The cut isn't flat, but goes round some atoms.", "The cut breaks only hydrogen bonds, 2.5 H···O (1.69 to 1.92 Å) per nm², for the two new faces together.", "The slab's two sides differ, so its energy and stress are their means, and any pair of numbers is in the order of the terminations.", "The slab is bare and stoichiometric. A learned potential (PET-OMat) chose its cut.", "The remaining notes are on the crystal's structure and ground state.", "r²SCAN+rVV10 puts Cu's and Ag's filled d levels too high, so such a compound's gap is typically 0.6 to 1.1 eV too narrow, and can close."], "caution": "Some of these results are doubtful; see the notes after them.", "structure": {"cell": {"a": 7.269, "b": 7.122, "c": 8.883, "beta": 100.73}, "sites": [["Ag", "2a", 0.0484, 0.0006, 0.1224], ["C", "2a", 0.0482, 0.8106, 0.4047], ["C", "2a", 0.0808, 0.4837, 0.2415], ["C", "2a", 0.0921, 0.0711, 0.7686], ["C", "2a", 0.1122, 0.2359, 0.6883], ["C", "2a", 0.2219, 0.7235, 0.4176], ["C", "2a", 0.2392, 0.5596, 0.335], ["C", "2a", 0.3004, 0.3284, 0.7041], ["C", "2a", 0.3576, 0.4417, 0.8531], ["C", "2a", 0.4419, 0.0088, 0.1398], ["O", "2a", 0.3151, 0.8871, 0.0954], ["O", "2a", 0.41, 0.4791, 0.3503], ["O", "2a", 0.4108, 0.1722, 0.1786], ["N", "2a", 0.2272, 0.5984, 0.8589], ["H", "2a", 0.0367, 0.9379, 0.4696], ["H", "2a", 0.0948, 0.3544, 0.1793], ["H", "2a", 0.2146, 0.01, 0.8406], ["H", "2a", 0.2233, 0.6793, 0.7637], ["H", "2a", 0.2772, 0.6843, 0.95], ["H", "2a", 0.303, 0.4231, 0.6077], ["H", "2a", 0.3456, 0.7841, 0.4882], ["H", "2a", 0.3552, 0.3509, 0.952], ["H", "2a", 0.4077, 0.2218, 0.7016], ["H", "2a", 0.4047, 0.3649, 0.2876]], "relaxed_in": "r²SCAN+rVV10", "starting_structure": "a measured one from the Crystallography Open Database", "slab": {"atoms": 240, "thickness_A": 18.6, "surface_cell": {"a": 7.27, "b": 16.79, "gamma": 95.7}}}, "values": {"mean_surface_energy_J_per_m2": null, "ionisation_energy_eV": null, "electron_affinity_eV": null}, "ground_state": {"method": "r²SCAN+rVV10", "program": "dft", "energy_above_hull_meV_per_atom": 184, "magnetic_order": "none"}, "notes_on_the_results": {"notes": ["As cut, the slab has an electric field inside, from a polar cut or from charge that passes between its sides, and it wasn't relaxed. Another termination of this face needn't have one. Such a field tilts a slab's levels, and makes its energy depend on its thickness. So its figures are unreliable, and none is given as a value."], "on_the_method": {"known_error": "None applies, since it gives no value."}}, "run_times": {"this_property": ["The learned potential PET-OMat, first guess at the structure, which DFT may not use (48 atoms): 17 s on 4 vCPUs (Intel Xeon).", "The learned potential PET-OMat, screening and relaxations of candidate slabs, 7 runs: from 10 s (at most 128 atoms) to 11 min (at most 200 atoms, 8 faces) on 16 vCPUs, summing to 31 min.", "r²SCAN+rVV10 relaxation in a fixed cell, 4 runs (9 k-points, cell with vacuum): from 55 s (144 atoms, 8 steps) to 1.9 min (144 atoms, 20 steps) on 16 vCPUs (AMD EPYC), summing to 5.5 min.", "r²SCAN+rVV10 single point, 13 runs: from 7 s (48 atoms, 3×3×3 k-mesh) to 1.7 min (240 atoms, 6 k-points, cell with vacuum) on 16 vCPUs (AMD EPYC), summing to 5.6 min.", "r²SCAN+rVV10 single point with band energies, 3 runs: from 8 s (48 atoms, 18 k-points, bands at 1 k-point) to 52 s (144 atoms, 9 k-points, bands at 16 k-points, cell with vacuum) on 16 vCPUs (AMD EPYC), summing to 1.8 min.", "HSE06 single point with band energies (48 atoms, 18 k-points, bands at 1 k-point): 49 s on 16 vCPUs (AMD EPYC).", "HSE06 single point, 2 runs (96 atoms, 4 k-points, cell with vacuum): 39 to 47 s each on 16 vCPUs (AMD EPYC).", "Together these used 12 vCPU-hours.", "These runs were for 5 cuts of its faces together."]}}